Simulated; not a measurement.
{"formula": "CuGaSe2", "space_group": "I-42d", "property": "the elastic constants, and the bulk, shear and Young's moduli", "method": {"name": "small strains, starting from the crystal as relaxed in PBEsol", "program": "our DFT code", "run_in": "PBEsol", "as_run": ["Our DFT code strained the relaxed crystal, in PBEsol."], "in_general": "The cell is strained slightly along each independent direction, its atoms are relaxed, and the elastic constants are read from the stresses, in the ground state's own method and magnetic order. The moduli are Hill's means for a dense polycrystal at 0 K. They say how a perfect crystal gives at first, and nothing of when it yields or breaks. Our DFT code, VASP or ABINIT gives the forces and stresses, and our own scripts fit the constants to them. Outside our DFT code they also relax the atoms, and they correct VASP's stress for its cutoff."}, "notes": ["Our DFT code strained the relaxed crystal, in PBEsol."], "structure": {"cell": {"a": 5.57, "c": 11.073}, "sites": [["Cu", "4a", 0, 0, 0], ["Ga", "4b", 0, 0, 0.5], ["Se", "8d", 0.2418, 0.25, 0.125]], "relaxed_in": "PBEsol", "starting_structure": "a measured one from the Crystallography Open Database"}, "values": {"bulk_modulus_in_GPa": 71, "shear_modulus_in_GPa": 31, "Young's_modulus_in_GPa": 81}, "notes_on_the_results": {"notes": ["Elastic constants in GPa (atoms relaxed under strains of about 1%, x along a and y in the plane of a and b): C₁₁ = 96.8, C₁₂ = 58.1, C₁₃ = 58.1, C₃₃ = 96.3, C₄₄ = 42.2, C₆₆ = 42.9.", "A polycrystal, by Hill's mean: bulk modulus 70.9 GPa, shear modulus 30.9 GPa, Young's modulus 81.0 GPa, Poisson's ratio 0.31."]}, "run_times": {"this_calculation": ["Our DFT code, PBEsol relaxation in a fixed cell for the elastic constants, 4 runs (8 atoms, 12×12×12 k-mesh): from 79 s (5 steps) to 5.4 min (4 steps) on 16 vCPUs, summing to 11 min."]}}